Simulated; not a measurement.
{"formula": "Ba3In2PaO9", "space_group": "P-3m1", "property": "band gap", "method": {"name": "HSE06, without phonons or spin–orbit coupling", "program": "dft", "known_error": "In our tests HSE06 and r²SCAN disagreed on which magnets are half-metals, as on Co₂MnSi and Co₂FeSi, and we have no test of one spin's gap against measurement."}, "notes": ["HSE06 exaggerates a metal's splitting of the spins, and can make a half-metal of one that really has no such gap, or no moments.", "The calculation keeps the crystal's symmetry, so it could miss a gap that needs orbitals or charges to order, or atoms to pair.", "The remaining notes are on the crystal's structure and ground state.", "Few compounds of Pa have been made, so a missing competing phase is likelier than usual.", "Without a U, r²SCAN can turn an insulating oxide or halide with moments into a metal.", "r²SCAN can give a metal moments that are too large, or that the real one lacks, and can choose the wrong order."], "caution": "The crystal's structure or ground state is in some doubt; see the notes after the results.", "values": {"band_gap_eV": 0.0, "gap_of_one_spin_eV": 5.11, "sizes_of_the_largest_moments_within_atomic_spheres_μB": {"O": 0.25}}, "structure": {"cell": {"a": 6.032, "c": 7.481}, "sites": [["Ba", "1a", 0, 0, 0], ["Ba", "2d", "1/3", "2/3", 0.3069], ["In", "2d", "1/3", "2/3", 0.8351], ["Pa", "1b", 0, 0, 0.5], ["O", "3e", 0.5, 0, 0], ["O", "6i", 0.166, 0.834, 0.6685]], "relaxed_in": "r²SCAN", "starting_structure": "a calculated one from the Alexandria database"}, "ground_state": {"method": "r²SCAN", "program": "dft", "energy_above_hull_meV_per_atom": 44, "band_gap_eV": 0.0, "band_gap_with_spin_orbit_eV": 0.0, "magnetic_order": "ferromagnetic", "kind_of_order_is_decided_in_this_method": false}, "notes_on_the_results": {"notes": ["It is a half-metal in HSE06: the majority spin has a gap of 5.11 eV, with the Fermi level about 0.4 eV above the gap's lower edge.", "In r²SCAN it isn't a half-metal.", "The remaining notes are on the crystal's structure and ground state.", "The magnetic order is undecided, since the lowest states are too close to rank with confidence.", "The ground state's Fermi level lies about 0.3 eV below a gap of about 3.3 eV, with 1 hole between them for every 15 atoms.", "Spin–orbit coupling takes the ground state's density of states at the Fermi level from 0.33 to 0.50 per eV per atom.", "Spin–orbit coupling takes the ground state's largest spin moment from 0.18 to 0.08 μB."]}, "run_times": {"this_property": ["HSE06 single point with band energies (15 atoms, 100 k-points, bands at 8 k-points, spin-polarised): 7.8 min on 16 vCPUs (Intel Xeon).", "PBEsol+U single point, 2 runs (15 atoms, 18 k-points, spin-polarised): 16 to 24 s each on 4 vCPUs (Intel Xeon).", "HSE06 single point (15 atoms, 100 k-points, spin-polarised): 3.0 min on 16 vCPUs (Intel Xeon).", "Together these used 2.9 vCPU-hours."]}}